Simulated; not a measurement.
{"formula": "Ba6Sb2N", "space_group": "Cmce", "property": "Mössbauer parameters", "of": {"nucleus": "121Sb"}, "method": {"name": "r²SCAN+rVV10", "program": "dft", "known_error": "In our tests its isomer shifts missed 16 measured ones by 0.5 mm/s on average, and its quadrupole couplings missed 83 measured ones of various elements, three of them Sb's, by 10% in the median."}, "notes": ["The parameters are for atoms at rest. Velocities are for the γ ray of 37.13 keV. The coupling is eQVzz, for the ground level's tabulated quadrupole moment Q of −543 mb (Stone, IAEA, INDC(NDS)-0833, 2021).", "The hyperfine field rests on the calculated magnetic order, leaves out its orbital and dipolar parts, and isn't given as a value. At Sb in Pd₂MnSb it was 15% too large (Phys. Rev. C 13, OSTI 7362589).", "The isomer shift is against InSb, from the density at the nucleus by a straight line that is fitted to the measured shifts of 16 sites. In our tests that line put InSb itself at +0.47 mm/s, and not at zero. How well it ranks similar crystals hasn't been tested.", "Spin–orbit coupling is left out, which can move the gradients at and beside Sb. In our tests it moved some heavy elements' by next to nothing, and Bi's in Bi₂Se₃ by over half.", "The gradients are those of the magnetic state, whose order, uneven filling of the orbitals or slight distortion can give a site a gradient or an asymmetry that the structure's symmetry forbids."], "caution": "The crystal's structure or ground state is in some doubt; see the notes after the results.", "values": {"sites": {"Sb": {"isomer_shift_mm_per_s": 1.12, "quadrupole_coupling_mm_per_s": -2.7, "Vzz_1e21_V_per_m2": 6.17, "asymmetry": 0.63, "Vzz_axis": "along a", "contact_hyperfine_field_T": null}}}, "structure": {"cell": {"a": 11.063, "b": 13.648, "c": 9.682}, "sites": [["Ba", "8f", 0, 0.0745, 0.2839], ["Ba", "16g", 0.1661, 0.1341, 0.9337], ["Sb", "8f", 0, 0.1835, 0.624], ["N", "4a", 0, 0, 0]], "relaxed_in": "r²SCAN+rVV10", "starting_structure": "a calculated one from the Alexandria database"}, "ground_state": {"method": "r²SCAN+rVV10", "program": "dft", "energy_above_hull_meV_per_atom": 33, "magnetic_order": "ferromagnetic", "kind_of_order_is_decided_in_this_method": false}, "notes_on_the_results": {"notes": ["At Sb the calculation gives a contact hyperfine field of +0.8 T, counted as positive along the crystal's net spin moment.", "By Löwdin's projections, Sb's valence shell holds 1.53 s and 3.96 p electrons, of which the p orbital along the axis of Vzz holds 1.31 electrons, and the two across it 1.33 each on average. These counts move charge from anions to cations, so they compare only between sites with like neighbours, and to about 0.03 electron. In our tests an imbalance of under 0.2 electron followed the gradient poorly. In a few test crystals an s electron was worth about −19 mm/s of shift, and a p electron +1.", "The remaining notes are on the crystal's structure and ground state.", "The crystal's relaxation moved far from the starting structure.", "The crystal's relaxation began in space group P2_1/c with 18 atoms in the primitive cell, and ended within 0.03 Å of the higher symmetry of space group Cmce.", "The magnetic order is undecided, since a rougher run with opposed spins, which are slight within the atomic spheres, ended near or below parallel spins and wasn't followed up. DFT often gives a metal weak moments that the real one lacks, so this one's may not be real."]}, "run_times": {"this_property": ["r²SCAN+rVV10 single point with electric field gradients (18 atoms, 288 k-points, spin-polarised): 29 min on 32 vCPUs (Intel Xeon).", "r²SCAN+rVV10 single point with electric field gradients (18 atoms, 126 k-points, spin-polarised): 16 min on 16 vCPUs (Intel Xeon).", "r²SCAN+rVV10 single point (18 atoms, 126 k-points, spin-polarised): 26 min on 16 vCPUs (Intel Xeon).", "Together these used 27 vCPU-hours."]}}